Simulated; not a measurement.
{"formula": "Th3PuO8", "space_group": "R-3m", "property": "refractive index and optical absorption", "method": {"name": "r²SCAN by independent particles, moved to HSE06's gap, without excitons, local fields, phonons or spin–orbit coupling", "program": "dft", "known_error": "In our test on PbTe, whose gap spin–orbit coupling nearly closes, this method falsely made it a solar cell of 28% efficiency."}, "notes": ["In a magnet one shift for all transitions is crude, and those within an ion's own shell, which colour many such crystals, are missing. Its magnetic order, with its orbitals, has less symmetry than the given structure, and so adds to any difference between polarisations. Domains, or warmth, would average that part out. With Pu, spin–orbit coupling could lower the edge by anything from almost nothing to about 1.2 eV, and no value from this spectrum is corrected for that. If p, d or f levels of Pu form a band edge, spin–orbit coupling mixes them, which can brighten a weak or forbidden transition, though not one that parity forbids, and can shrink the spread between polarisations. r²SCAN misplaces the f levels of Pu, so the transitions from or to them are unreliable.", "Spin–orbit coupling, which is left out, splits a partly filled f shell, and may change the gap and this spectrum markedly.", "The onsets share the error of HSE06's gap. In our tests on four magnetic dioxides of actinides, HSE06 missed the measured gap by 0.3 eV on average.", "Coordinates of k are in the reciprocal axes of the conventional cell.", "The remaining notes are on the crystal's structure and ground state.", "A partly filled 5f shell has several states in r²SCAN, and a calculation can end in one that is up to 0.1 eV per atom above the lowest, with another gap and another ranking of the magnetic orders.", "r²SCAN puts the filled 5f levels of plutonium too high and the empty ones too low, so the real gap may be much wider than r²SCAN's, as it was by 1.5 to 2 eV in our tests of three dioxides.", "With spin–orbit coupling a gap in r²SCAN is usually too narrow, so it needn't be nearer the real one than the gap without.", "r²SCAN can choose the wrong magnetic order, or give one to a crystal that really has none."], "caution": "Some of these results are doubtful; see the notes after them.", "structure": {"cell": {"a": 3.911, "c": 38.822}, "sites": [["Th", "3a", 0, 0, 0], ["Th", "6c", 0, 0, 0.2484], ["Pu", "3b", 0, 0, 0.5], ["O", "6c", 0, 0, 0.0635], ["O", "6c", 0, 0, 0.1858], ["O", "6c", 0, 0, 0.312], ["O", "6c", 0, 0, 0.4396]], "relaxed_in": "r²SCAN", "starting_structure": "a guess, made by putting other elements into another crystal's structure, and relaxing or resizing it with learned potentials"}, "values": {"refractive_index_at_long_wavelengths": 2.11, "electronic_permittivity": 4.45, "refractive_index_at_589_nm": 2.17, "refractive_index_at_589_nm_by_polarisation": {"across c": 2.19, "along c": 2.12}, "birefringence_at_long_wavelengths": 0.051, "birefringence_at_589_nm": 0.073, "abbe_number": null, "onset_of_direct_absorption_at_1_per_μm_eV": 2.98, "onset_above_band_gap_eV": 0.45, "onset_of_direct_absorption_at_10_per_μm_eV": 3.47, "direct_absorption_at_589_nm_per_μm": 0, "efficiency_of_an_ideal_solar_cell_0.5_μm_thick_by_direct_absorption_percent": 3.9}, "ground_state": {"method": "r²SCAN", "program": "dft", "energy_above_hull_meV_per_atom": 12, "magnetic_order": "ferromagnetic", "kind_of_order_is_decided_in_this_method": false}, "notes_on_the_results": {"notes": ["Spin–orbit coupling takes much of r²SCAN's gap, so this spectrum, which lacks it, may be far from the real one.", "Every transition is moved up by 1.44 eV, which makes the least direct gap 2.93 eV, as in HSE06. The band gap in HSE06 is 2.53 eV, and without phonons nothing is absorbed between the two.", "The transition across r²SCAN's least direct gap, at the zone-boundary point k = (0, 0.5, 1), is forbidden or nearly so: its Kane energy 2|p|²/m is under 0.01 eV. No transition at that point up to 3.0 eV higher has a mean Kane energy of 1 eV.", "Some polarisation reaches 1 per μm at 2.97 eV, and at 3.49 eV all of them do, a spread of 0.52 eV. By axis, it is first reached at 2.97 eV across c and 3.48 eV along c.", "Up to 10 eV, the mean ε₂, smoothed by 0.1 eV, has peaks of 1.1 at 3.5 eV, 0.69 at 4.4 eV, 1.0 at 5.4 eV and 5.4 at 8.1 eV.", "The mean index rises by 0.0527 from 656 to 486 nm, for an Abbe number of 22.1, which doesn't count, since with phonons the crystal would absorb some of that light across its indirect gap.", "Sunlight (AM1.5G) offers 5.8 mA/cm² above the band gap of 2.53 eV, of which a film 500 nm thick on a mirror, with no reflection at its front, absorbs 1.9 by direct transitions. With only the radiative loss of a perfect absorber with that gap, a film's efficiency would be 3.9%. With so indirect a gap a real film also absorbs with a phonon's help, as silicon does, and could be far more efficient.", "The order of its spins splits polarisations that the given structure makes alike, so the spread of the onsets is unsure, and the birefringence may owe something to that order.", "The remaining notes are on the crystal's structure and ground state.", "The ground state's moments on plutonium are the spins alone, without the orbital moments that spin–orbit coupling brings. The real moments on plutonium, and their order, may be quite different, or they may vanish.", "Its orbitals stay ordered only under a strain of 1.5%, more than they cause, so that was kept, and its energy is a little above its minimum.", "A distortion to a lower symmetry strains the crystal by up to 1.1%, which is averaged out in the structure that is given."]}, "run_times": {"this_property": ["HSE06 single point with band energies, 2 runs (12 atoms, 54 k-points, bands at 7 k-points, spin-polarised): 9.9 to 11 min each on 16 vCPUs (Intel Xeon).", "PBEsol+U single point, 2 runs (12 atoms, 15 k-points, spin-polarised): 10 to 81 s each on 4 vCPUs (Intel Xeon).", "PBEsol+U search for the lowest filling of the orbitals (12 atoms, 15 k-points, spin-polarised, light settings): 91 s on 4 vCPUs (Intel Xeon).", "r²SCAN single point with independent-particle optics, 2 runs (12 atoms, 240 k-points, spin-polarised): 4.8 min (1 k-point for the optics, 65 empty bands) and 9.4 min (85 empty bands, k·p interpolation between the k-points) on 16 vCPUs (Intel Xeon).", "Together these used 9.6 vCPU-hours."]}}